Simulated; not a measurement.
{"formula": "Ca3As2P", "space_group": "P-62m", "property": "Seebeck coefficient against doping and temperature", "of": {"carriers": "holes"}, "method": {"name": "Boltzmann equation at a constant relaxation time, on HSE06's bands with spin–orbit coupling, as our own script fitted them to its levels and r²SCAN's", "program": "The DFT code and BoltzTraP2 26.3.1", "known_error": "In our tests on five undoped semimetals at 300 K, it had the wrong sign in two, and missed the measured coefficients by 8 to 79 μV/K, while it gave another, Fe₂VAl, a false gap of about 1 eV. In later tests with the DFT code on ScAs and WSi₂, whose bands overlap by over 1 eV, it had the right signs, and missed their small coefficients by up to 7 μV/K. In our tests on 16 doped crystals with gaps under 1 eV in r²SCAN, it missed 66 measured coefficients by 20 μV/K in the median, and nine in ten by under 70."}, "notes": ["BoltzTraP2 interpolated the bands from 270 k-points that symmetry leaves distinct, and misses further points near the edges by about 1 meV.", "The undoped values hang on the gap, and the coefficient above all on the assumption that electrons and holes have the same relaxation time. At 300 K they hold only for a perfect crystal, since a real one's defects can outnumber so few carriers.", "Each mass is that of one parabolic band with as many holes and the same conductivity or Seebeck coefficient. Those are of the holes alone, and count the undoped crystal's own among them.", "The values without an axis are for grains of all orientations side by side.", "While one sign of carrier conducts, the coefficient depends on how the relaxation time changes with energy, and not on its length. The second set of values has scattering in proportion to the density of states, which in doped crystals missed measurements by more, nearly always falling short, and sometimes had the wrong sign.", "Doping only moves the Fermi level in the static crystal's bands, which is crude at 10²¹ per cm³. Phonon drag and polarons are left out, and whether the crystal can be so doped or so heated isn't calculated."], "caution": "Some of these results are doubtful; see the notes after them.", "structure": {"cell": {"a": 7.751, "c": 5.824}, "sites": [["Ca", "3f", 0.3063, 0, 0], ["Ca", "3g", 0.6519, 0, 0.5], ["As", "4h", "1/3", "2/3", 0.2181], ["P", "2e", 0, 0, 0.3051]], "relaxed_in": "r²SCAN+rVV10", "starting_structure": "a calculated one, made by putting other elements into a structure from the Materials Project or the Crystallography Open Database and relaxing it with the learned potential PET-OMat"}, "values": {"net_doping_per_cm3": [1e+18, 1e+19, 1e+20, 1e+21], "seebeck_coefficient_microvolt_per_K": {"300 K": [397, 208, 80, 28], "600 K": [-55, 290, 150, 54], "900 K": [-204, 19, 197, 76]}, "seebeck_coefficient_with_scattering_by_density_of_states_microvolt_per_K": {"300 K": [340, 157, 27, 10], "600 K": [67, 225, 75, 18], "900 K": [-100, 67, 115, 26]}, "seebeck_coefficient_by_axis_microvolt_per_K": {"a": {"300 K": [396, 207, 79, 28], "600 K": [406, 309, 149, 52], "900 K": [323, 333, 202, 71]}, "c": {"300 K": [398, 210, 81, 28], "600 K": [-256, 269, 151, 55], "900 K": [-322, -147, 191, 81]}}, "conductivity_over_relaxation_time_1e18_per_ohm_m_s": {"300 K": [0.059, 0.58, 5.2, 40], "600 K": [0.16, 0.55, 5.0, 39], "900 K": [1.1, 1.0, 4.8, 38]}, "conductivity_over_relaxation_time_by_axis_1e18_per_ohm_m_s": {"a": {"300 K": [0.05, 0.49, 4.3, 32], "600 K": [0.073, 0.45, 4.1, 32], "900 K": [0.31, 0.55, 3.9, 30]}, "c": {"300 K": [0.078, 0.77, 7.1, 55], "600 K": [0.34, 0.76, 6.8, 54], "900 K": [2.8, 2.1, 6.6, 53]}}, "undoped_seebeck_coefficient_microvolt_per_K": {"300 K": -411, "600 K": -275, "900 K": -225}, "undoped_seebeck_coefficient_with_scattering_by_density_of_states_microvolt_per_K": {"300 K": -210, "600 K": -127, "900 K": -120}, "undoped_seebeck_coefficient_by_axis_microvolt_per_K": {"a": {"300 K": 496, "600 K": 352, "900 K": 316}, "c": {"300 K": -620, "600 K": -409, "900 K": -333}}, "undoped_conductivity_over_relaxation_time_1e18_per_ohm_m_s": {"300 K": 0.0017, "600 K": 0.18, "900 K": 1.2}, "undoped_conductivity_over_relaxation_time_by_axis_1e18_per_ohm_m_s": {"a": {"300 K": 0.00046, "600 K": 0.048, "900 K": 0.29}, "c": {"300 K": 0.004, "600 K": 0.45, "900 K": 2.9}}, "undoped_carriers_of_each_sign_per_cm3": {"300 K": 7500000000000000.0, "600 K": 8.9e+17, "900 K": 6.2e+18}, "fermi_level_below_the_valence_band_top_eV": {"300 K": [-0.05, 0.02, 0.15, 0.46], "600 K": [-0.15, -0.04, 0.12, 0.45], "900 K": [-0.16, -0.11, 0.08, 0.44]}, "conductivity_mass_in_electron_masses": {"300 K": [0.48, 0.49, 0.54, 0.71], "600 K": [0.52, 0.52, 0.56, 0.72], "900 K": [0.56, 0.56, 0.59, 0.75]}, "seebeck_mass_in_electron_masses": {"300 K": [0.47, 0.48, 0.6, 0.93], "600 K": [0.55, 0.56, 0.66, 0.9], "900 K": [0.65, 0.65, 0.71, 0.87]}, "highest_power_factor_over_relaxation_time_1e10_W_per_m_K2_s": {"300 K": 3.9, "600 K": 13, "900 K": 25}, "doping_at_that_power_factor_per_cm3": {"300 K": 2e+20, "600 K": 3e+20, "900 K": 4e+20}, "seebeck_coefficient_at_that_power_factor_microvolt_per_K": {"300 K": 59, "600 K": 95, "900 K": 116}, "with_a_coefficient_of_at_least_100_microvolt_per_K": {"highest_power_factor_over_relaxation_time_1e10_W_per_m_K2_s": {"300 K": 3.0, "600 K": 13}, "doping_at_that_power_factor_per_cm3": {"300 K": 5e+19, "600 K": 3e+20}, "seebeck_coefficient_at_that_power_factor_microvolt_per_K": {"300 K": 102, "600 K": 100}}, "gap_of_these_bands_eV": 0.37}, "ground_state": {"method": "r²SCAN+rVV10", "program": "dft", "energy_above_hull_meV_per_atom": 0, "magnetic_order": "none"}, "notes_on_the_results": {"notes": ["The bands are r²SCAN's, corrected by a fit to HSE06's own levels at 36 k-points. Near the edges the fit misses a point that is left out of it by about 2 meV, on average.", "The bands have a gap of 0.37 eV, against a gap of 0.08 eV in r²SCAN with spin–orbit coupling. HSE06 was made self-consistent on a thin k-mesh, which can widen a narrow gap by about 0.05 eV.", "Within 0.3 eV of their top, the valence bands have maxima at Γ (one valley) and at Γ (one valley, 0.15 eV lower).", "The undoped crystal's own electrons and holes change the coefficient by 10 μV/K or more up to 10¹⁹ per cm³ at 600 K and up to 10¹⁹ at 900 K, and the second set's often at heavier doping and lower temperature too. Those values, of which some even have their sign reversed, hang on the gap, and on giving electrons and holes the same relaxation time.", "The highest power factor is sought among the dopings of 10¹⁷ to 10²¹ per cm³ that give the coefficient the carriers' own sign, and leave the Fermi level within 0.5 eV of the gap. At 300 and 600 K its coefficient is under 100 μV/K in size, so the carriers' own conduction of heat would leave a poor thermoelectric.", "The remaining notes are on the crystal's structure and ground state.", "In r²SCAN+rVV10, a gap as narrow as this crystal's is often half the real one, or less."]}, "run_times": {"this_property": ["r²SCAN single point, 2 runs (12 atoms): 12 s (36 k-points) and 19 s (175 k-points) on 4 vCPUs (AMD EPYC).", "r²SCAN single point with band energies (12 atoms, 96 k-points, bands at 65 k-points): 15 s on 16 vCPUs (AMD EPYC).", "r²SCAN single point with band energies (12 atoms, 96 k-points, bands at 22 k-points): 24 s on 4 vCPUs (AMD EPYC).", "r²SCAN+SOC single point with band energies, 8 runs (12 atoms, 80 k-points): from 14 s (bands at 5 k-points) to 47 s (bands at 67 k-points) on 16 vCPUs, summing to 3.6 min.", "Gaussian-process model of a hybrid's correction to the bands, 3 runs: 1 to 2 s each on 4 vCPUs (AMD EPYC), summing to 5 s.", "HSE06+SOC single point with band energies, 3 runs (12 atoms, 3×3×3 k-mesh, light settings): from 2.6 min (bands at 9 k-points) to 3.6 min (bands at 12 k-points) on 32 vCPUs (Intel Xeon), summing to 8.9 min.", "BoltzTraP2, band interpolation and Boltzmann transport (12 atoms, 14 bands, 270 irreducible k-points): 12 s on 4 vCPUs (AMD EPYC).", "BoltzTraP2, band interpolation and search for valleys (12 atoms, 14 bands, 270 irreducible k-points): 8 s on 4 vCPUs (AMD EPYC).", "Together these used 5.9 vCPU-hours."]}}